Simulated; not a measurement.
{"formula": "Ni5Cu2Al", "space_group": "I4/mmm", "property": "plasma frequency and Fermi velocity", "method": {"name": "r²SCAN", "program": "The DFT code and BoltzTraP2 26.3.1", "known_error": "In our tests on 28 metals, its plasma frequencies missed the measured ones by 13% in the median and were mostly too high, most of all in the magnets Fe and FeSn, at 1.7 and 2.6 times the measured."}, "notes": ["BoltzTraP2 interpolated the bands from 1470 irreducible k-points. The sums over the Fermi surface are at 300 K, without spin–orbit coupling. The plasma frequency is Drude's, unscreened. All electrons are taken to have one mean free path λ, which isn't calculated. Correlations that make electrons heavier are left out.", "These are the figures of the magnetic order that is given, and can change much with that order.", "The remaining notes are on the crystal's structure and ground state.", "r²SCAN can give a metal moments that are too large, or that the real one lacks, and can choose the wrong order."], "caution": "The crystal's structure or ground state is in some doubt; see the notes after the results.", "structure": {"cell": {"a": 3.566, "c": 13.772}, "sites": [["Ni", "2a", 0, 0, 0], ["Ni", "8g", 0, 0.5, 0.1239], ["Cu", "4e", 0, 0, 0.2496], ["Al", "2b", 0, 0, 0.5]], "relaxed_in": "r²SCAN", "starting_structure": "a calculated one from the Alexandria database"}, "values": {"plasma_frequency_eV": 4.47, "rms_fermi_velocity_1e5_m_per_s": 4.01, "resistivity_times_mean_free_path_1e-16_ohm_m2": 11.6, "lowest_plasma_frequency_eV": 4.44, "highest_plasma_frequency_eV": 4.53, "resistivity_times_mean_free_path_along_best_axis_1e-16_ohm_m2": 11.3, "resistivity_times_mean_free_path_along_worst_axis_1e-16_ohm_m2": 12.3, "spin_polarisation_of_current_percent": 53}, "ground_state": {"method": "r²SCAN", "program": "dft", "energy_above_hull_meV_per_atom": 33, "magnetic_order": "ferromagnetic", "kind_of_order_is_decided_in_this_method": false}, "notes_on_the_results": {"notes": ["The plasma frequency is 4.44 eV in the ab plane and 4.53 along c, with a root mean square of 4.47.", "The resistivity times λ is 11.3 × 10⁻¹⁶ Ω m² in the ab plane and 12.3 along c, with a harmonic mean of 11.6.", "The mean plasma frequency is 3.91 eV for the majority spin and 2.17 eV for the minority spin, which add in squares. In these sums the two spins have 0.20 and 0.32 states per eV and atom, with root-mean-square velocities of 5.69 and 2.46 × 10⁵ m/s. With one relaxation time, the current's spin polarisation is 53%, in favour of the majority spin.", "The remaining notes are on the crystal's structure and ground state.", "The magnetic order is undecided, since the lowest states are too close to rank with confidence."]}, "run_times": {"this_property": ["r²SCAN single point with band energies, 9 runs (8 atoms, 1,024 k-points, spin-polarised): from 11 s (bands at 87 k-points) to 24 s (bands at 525 k-points) on 16 vCPUs (AMD EPYC), summing to 2.9 min.", "BoltzTraP2, band interpolation and Boltzmann transport, 4 runs (8 atoms): from 21 s (14 bands, 87 irreducible k-points) to 42 s (15 bands, 212 irreducible k-points) on 4 vCPUs (Intel Xeon), summing to 2.1 min.", "Together these used 55 vCPU-minutes."]}}